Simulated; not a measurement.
{"formula": "K2RhTe3O12", "space_group": "R-3m", "property": "electric field gradients and quadrupole couplings", "method": {"name": "r²SCAN", "program": "dft", "known_error": "In our tests on 74 crystals, none a known magnet or with a U, 83 quadrupole couplings lay typically 10% from the measured ones, but small ones can be far off, and in four salts with nearly degenerate d orbitals Fe's Mössbauer splittings were mostly 1.6 to 3 times too large."}, "notes": ["The gradients are for atoms at rest. Vzz is the tensor's principal value of largest size. A coupling is the size of eQVzz/h, for the isotope's tabulated quadrupole moment Q (Stone, IAEA, INDC(NDS)-0833, 2021). A site's number counts its element's sites in the structure's order.", "Spin–orbit coupling is left out, which can move the gradients at and beside Te. In our tests it moved some heavy elements' by next to nothing, and Bi's in Bi₂Se₃ by over half.", "The remaining notes are on the crystal's structure and ground state.", "The magnetic orders were compared without spin–orbit coupling, which is strong on Rh, and can change which is lowest.", "r²SCAN can choose the wrong magnetic order, or give one to a crystal that really has none."], "caution": "The crystal's structure or ground state is in some doubt; see the notes after the results.", "values": {"sites": {"K": {"Vzz_1e21_V_per_m2": 0.35, "asymmetry": 0.22, "Vzz_axis": "at 60° to its shortest bond (to O)", "isotope": "39K", "quadrupole_coupling_size_MHz": 0.512, "highest_NQR_line_MHz": 0.258}, "Rh": {"Vzz_1e21_V_per_m2": -16.4, "asymmetry": 0.15}, "Te": {"Vzz_1e21_V_per_m2": -19.9, "asymmetry": 0.1}, "O1": {"Vzz_1e21_V_per_m2": 14.1, "asymmetry": 0.54, "isotope": "17O", "quadrupole_coupling_size_MHz": 8.74, "highest_NQR_line_MHz": 2.5}, "O2": {"Vzz_1e21_V_per_m2": 14.1, "asymmetry": 0.72, "isotope": "17O", "quadrupole_coupling_size_MHz": 8.74, "highest_NQR_line_MHz": 2.42}}}, "structure": {"cell": {"a": 7.205, "c": 17.073}, "sites": [["K", "6c", 0, 0, 0.3705], ["Rh", "3a", 0, 0, 0], ["Te", "9d", 0.5, 0, 0.5], ["O", "18h", 0.1314, 0.8686, 0.1904], ["O", "18h", 0.1362, 0.8638, 0.9415]], "relaxed_in": "r²SCAN", "starting_structure": "a guess, made by putting other elements into another crystal's structure, and relaxing or resizing it with learned potentials"}, "ground_state": {"method": "r²SCAN", "program": "dft", "energy_above_hull_meV_per_atom": 0, "magnetic_order": "antiferromagnetic"}, "notes_on_the_results": {"notes": ["The gradients are those of the magnetic state, whose order, uneven filling of the orbitals or slight distortion can give a site a gradient or an asymmetry that the structure's symmetry forbids. Where it makes a site's atoms differ, the largest is given. Vzz runs from −19.9 to −14.4 at Te and from +12.8 to +14.1 at O2. An NQR line leaves out the hyperfine field of that order, which would split it.", "The remaining notes are on the crystal's structure and ground state.", "A distortion to a lower symmetry strains the crystal by up to 0.3% and shifts atoms by up to 0.10 Å, which is averaged out in the structure that is given.", "The ground state's band edges weren't searched for again with spin–orbit coupling, so its gap with that may be too wide.", "Without a U, the gap in r²SCAN of a compound with moments on an open d shell can be several times too narrow."]}, "run_times": {"this_property": ["r²SCAN single point with electric field gradients (36 atoms, 75 k-points, spin-polarised): 82 s on 16 vCPUs (Intel Xeon)."]}}